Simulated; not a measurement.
{"what": "Modifying a surface, as before an etch: added HCl, on β-Si₃N₄(10-10) with 4.5 NH₂ and 4.5 NH per nm²", "coverage": "8 HCl molecules in the cell, which is 6.0 per nm², or 4/3 for each (1×1) cell of the unreconstructed face", "series": "The coverage changes, through 1, 2, 4, 6 and 8 in the cell.", "method": "Plane-wave PAW DFT in our DFT code, with a smooth cutoff centred on 570 eV, a Γ-centred 2×2 mesh, a dipole correction, and Gaussian smearing of 0.02 eV, extrapolated to zero. Slabs and gases were relaxed in r²SCAN+rVV10. RPBE, rev-vdW-DF2 and HSE06 are single points on the r²SCAN+rVV10 structures and lattice, and of those only rev-vdW-DF2 has dispersion. The cell keeps the untreated lattice, so a modified layer can be strained. Energies have no zero-point, thermal or spin–orbit terms, and none is a barrier. Each slab's energy had a search for lower electronic states, spin-polarised ones included (a lighter one in HSE06). Each gas is the lowest of a few shapes, in each functional's own lowest spin, which needn't be the measured ground state.", "starting_surface": "H₃₀N₅₄Si₃₆, over 132.4 Å². The slab was cut from the bulk crystal, with six planes of Si. Its lowest layers are held at the bulk's places, and their cut bonds are capped with H. Its top was annealed with the learned potential PET-MAD-S 1.6, and r²SCAN+rVV10 then chose among several forms.", "search": "Basin hopping with short anneals, on the learned potentials PET-MAD-XS and PET-MAD-S (1.6), which have no spin, tried 16,694 structures, with the added atoms on the surface, in its bonds and beneath it. The lowest structures at a neighbouring coverage (after a further search) and with other added elements were also tried here, first on a learned potential. The structure shown was missed by this coverage's own search, and found by a further search from a neighbouring coverage's lowest. The surface's own atoms could move, but none was added or lost. A structure didn't count if a molecule had come off (but for a hydride that hydrogen bonds hold), if two like added atoms had bonded, if one lay among the held atoms, or if it stood over 6 Å above the starting top. DFT calculated 20 of them and relaxed 11, with PET-MAD-S choosing the optimiser's steps. The lowest in this cell needn't be the real surface's form, nor one that it can reach.", "known_errors": "This surface's values haven't been checked against measurements. On elemental metals, r²SCAN+rVV10 overbound 14 measured adatoms by a mean 12% of their bonds (0.41 eV), and RPBE erred by 5%. Against nine measured enthalpies of reactions among main-group gases, the bare electronic energies were off by a mean 2% (0.16 eV) in r²SCAN+rVV10, 8% in RPBE, 5% in rev-vdW-DF2 and 2% in HSE06. Against four of tungsten's fluorides, which also lack spin–orbit coupling, r²SCAN+rVV10 overbound by a mean 7% (0.9 eV). Removal energies haven't been checked against measurements, and aren't etch rates. They can jump by several eV between coverages, with how well the hole heals. Of about 1,600 whose remaining atoms another calculation also reached, a fifth were over 10% lower with the rest in its lowest known form. RPBE's removal energies can be far below the others'. In one test each on Si, TiN and HfO₂, relaxing the slabs in RPBE at its own volume raised them by 1, 5 and 19% (up to 0.65 eV), which closed under a fifth of that difference. A second search, twice as hard and from another seed, ended over 0.05 eV a cell above or below the first in 3 of 78 plain overlayers, and in 33 of 76 rebuilt layers. Those 33 differed by a median 3% of the mean reaction energy (0.04 eV), and four by over 10%. On the same structures and one k-point, VASP differed from our DFT code by a mean 0.7% in both 173 reaction energies (0.01 eV) and 100 removal energies (0.03 eV).", "lowest_structure_in_r²SCAN+rVV10": "The added atoms lie on the surface, and break none of its back bonds. Still whole: 0 of the 8 HCl. Formed, and still on the surface: 2 NH₃ (2 bonded to an atom of the surface) and 3 NH₄⁺.", "reaction_energies_eV (negative is downhill)": [{"reaction": "HCl(g) → HCl(surface, split or whole)", "mean_from_the_starting_surface": {"r²SCAN+rVV10": -1.17, "RPBE": -0.74, "rev-vdW-DF2": -1.11, "HSE06": -0.96}, "methods_on_its_sign": "they agree", "mean_from_6_to_8_in_the_cell": {"r²SCAN+rVV10": -0.95, "RPBE": -0.52, "rev-vdW-DF2": -0.91, "HSE06": -0.72}}], "taking_off_an_atom": {"about": "The energy to take one atom of the surface into the gas, alone or with ligands from within 5 Å. PET-MAD-S ranked up to 12 unlike atoms that have enough within that reach, mostly with only their own and the nearest others, and DFT relaxed what the easiest of those left behind. That had no further search, so each value is an upper bound on its reaction's energy in this cell. A lone atom was taken from a modified site. Bonds and moves are net changes, since a like atom can drop into the hole. Only these products were tried.", "from_this_surface": [{"leaves_as": "SiCl₄(g)", "its_unpaired_electrons_in_r²SCAN+rVV10": 0, "energy_eV": {"r²SCAN+rVV10": 4.85, "RPBE": 3.12, "rev-vdW-DF2": 4.59, "HSE06": 4.14}, "methods_on_the_sign": "they agree", "bonds_cut": {"Si–N": 4, "Si–Cl": 2}, "net_bonds_gained_by_the_rest": {"Si–N": 1}, "its_ligands": "It had none of its 4 ligands, and took 4 from other atoms.", "atoms_tried": 2, "largest_move_of_the_rest_Å": 6.78, "with_the_rest_in_its_lowest_known_form": {"about": "Another calculation reached a lower structure of the remaining atoms, by taking SiCl₄ off the surface with added HCl (8 in the cell), in another structure of that surface. Getting there from this one may take several hops, which weren't calculated.", "energy_eV": {"r²SCAN+rVV10": 3.47, "RPBE": 2.0, "rev-vdW-DF2": 3.35, "HSE06": 2.84}}}, {"leaves_as": "NH₃(g)", "its_unpaired_electrons_in_r²SCAN+rVV10": 0, "energy_eV": {"r²SCAN+rVV10": 1.43, "RPBE": 0.87, "rev-vdW-DF2": 1.34, "HSE06": 1.22}, "methods_on_the_sign": "they agree", "bonds_cut": {"N–H": 1}, "net_bonds_gained_by_the_rest": {"Cl–H": 2}, "its_ligands": "It had 3 of its 3 ligands already.", "atoms_tried": 6, "largest_move_of_the_rest_Å": 1.56}]}, "the_modified_layer": {"about": "All in r²SCAN+rVV10, as means over each group. For the surface's own atoms, two numbers are the values before and after the modification. Bonds are judged by distance. A back bond joins two of the starting surface's atoms, other than H and terminal groups, and counts as broken once it's 25% longer or another atom has gone into it. ICOHP (more negative for a stronger covalent bond, and not a bond energy) and the bond order ICOBI come from our DFT code's own, still provisional projection, and compare only between bonds of the same elements. Bader's charges are left out where their basins are in doubt. Löwdin's depend on the projection, and show only trends.", "added_atoms": [{"atoms": "5 Cl, held by hydrogen bonds alone", "Bader_charge_e": -0.78, "Löwdin_charge_e": -0.65}, {"atoms": "3 Cl, bonded to 1 Si", "height_over_those_Å": 2.07, "Bader_charge_e": -0.78, "Löwdin_charge_e": -0.25, "Cl–Si": {"length_Å": 2.087, "ICOHP_eV": -6.99, "ICOBI": 0.78}}, {"atoms": "8 H, bonded to 1 N", "height_over_those_Å": 0.16, "Bader_charge_e": 0.48, "Löwdin_charge_e": 0.35, "H–N": {"length_Å": 1.04, "range_Å": [1.01, 1.06], "ICOHP_eV": -8.32, "ICOBI": 0.77}}], "lowest_and_highest_added_atom_over_the_starting_top_Å": [-0.32, 3.19], "mean_distance_to_the_nearest_like_added_atom_Å": {"Cl": 3.63, "H": 1.85}, "the_surface's_atoms": [{"atoms": "1 N, bonded to 1 H of the added atoms", "rise_Å": 0.0, "Bader_charge_e": [-1.57, -1.52], "change_of_Löwdin_charge_e": 0.2}, {"atoms": "2 lifted N, bonded to 2 H of the added atoms", "rise_Å": 2.31, "Bader_charge_e": [-1.57, -1.14], "change_of_Löwdin_charge_e": 0.34}, {"atoms": "1 lifted N, bonded to 3 H of the added atoms", "rise_Å": 2.58, "Bader_charge_e": [-1.57, -1.13], "change_of_Löwdin_charge_e": 0.34}, {"atoms": "3 Si, bonded to 1 Cl of the added atoms", "rise_Å": -0.06, "Bader_charge_e": [3.21, 3.17], "change_of_Löwdin_charge_e": -0.09, "back_bonds_an_atom": {"before": 3.0, "kept": 3.0}, "kept_back_bonds": {"to": "N", "length_Å": [1.733, 1.714], "ICOHP_eV": [-8.15, -8.29], "ICOBI": [0.793, 0.827]}}], "broken_back_bonds_in_the_cell": 0, "held_by_hydrogen_bonds_alone": {"NH₄⁺": 3, "Cl⁻": 5}}, "levels_eV": {"about": "The edges are the highest filled and lowest empty levels on the mesh, from the vacuum over the top face. The whole slab's are often states of its untreated back, so the upper half's take only levels with a third or more of their weight above about the starting slab's middle, and can jump by 1 eV or more as a level crosses that share. They are a thin slab's, which may be surface states, and aren't the bulk's ionisation energy or electron affinity.", "edges": {"r²SCAN+rVV10": {"before": {"whole_slab": [-4.79, -0.71], "upper_half": [-4.79, -0.71]}, "after": {"whole_slab": [-5.1, -0.69], "upper_half": [-5.1, -0.69]}}, "HSE06": {"before": {"whole_slab": [-5.43, -0.76], "upper_half": [-5.43, -0.76]}, "after": {"whole_slab": [-5.78, -0.74], "upper_half": [-5.78, -0.74]}}}, "rise_of_the_vacuum_level_over_the_held_atoms'_potential": {"r²SCAN+rVV10": 0.66, "RPBE": 0.69, "rev-vdW-DF2": 0.63, "HSE06": 0.7}}, "other_structures": {"others_that_r²SCAN+rVV10_relaxed_to_within_0.01_to_0.2_eV_a_cell": 2, "some_with_other_sites_or_bonds (which needn't be the next lowest)": [{"r²SCAN+rVV10_energy_above_this_one_eV_a_cell": 2.09, "added_atoms": "8 H bonded to 1 N; 4 Cl bonded to 1 Si; 4 Cl held by hydrogen bonds alone. Broken bonds of the surface's own: 6."}]}, "structure": {"about": "Relaxed in r²SCAN+rVV10, in Cartesian Å, and without its 60 deepest atoms.", "cell": [[11.558, 0.0, 0.0], [-1.572, 11.451, 0.0], [0.0, 0.0, 29.0]], "added": ["H 9.07 7.15 14.27", "H 5.44 1.92 14.08", "Cl 8.61 3.57 13.61", "H 8.80 5.63 13.56", "H 6.63 2.66 13.18", "H 5.72 1.31 12.54", "H 1.25 3.42 12.33", "H 0.07 4.59 12.01", "Cl 3.24 3.43 11.66", "Cl -0.17 6.50 11.41", "Cl 3.63 11.28 11.26", "Cl 7.30 7.79 11.23", "Cl -0.99 10.97 10.89", "Cl 9.80 1.43 10.85", "Cl 3.46 7.19 10.85", "H 6.31 4.46 10.76"], "others": ["N 9.03 6.64 13.39", "H -0.23 3.48 13.25", "N 5.71 2.18 13.14", "H 9.93 6.68 12.88", "H 8.32 7.07 12.74", "H 4.95 2.78 12.72", "N 0.22 3.60 12.34", "H -0.25 2.95 11.70", "H 8.19 3.64 11.22", "H 6.01 6.12 11.00", "H 1.21 8.21 10.95", "H 2.22 9.60 10.95", "H 0.57 9.73 10.94", "H 4.72 4.99 10.93", "H 7.28 2.36 10.75", "N 1.35 9.16 10.58", "N 5.64 5.26 10.56", "N 7.53 3.32 10.51", "H 4.24 1.20 9.29", "H 8.90 7.21 9.29", "H 2.11 3.13 9.29", "H 6.99 8.88 9.28", "H 4.60 10.97 9.28", "H -0.42 5.34 9.28", "Si 7.87 3.50 8.83", "Si -0.86 11.15 8.80", "Si 10.06 1.61 8.79", "Si 3.53 7.33 8.78", "Si 5.71 5.43 8.76", "Si 1.35 9.24 8.75", "N 0.15 1.27 8.41", "N 9.52 3.19 8.40", "N 0.77 10.81 8.39", "N 7.34 5.08 8.37", "N 2.97 8.89 8.34", "N 5.15 6.99 8.34", "N 4.16 1.44 8.30", "N 1.99 3.35 8.30", "N 9.15 7.17 8.30", "N -0.21 5.27 8.29", "N 6.97 9.08 8.28", "N 4.79 10.99 8.28", "N 0.28 8.06 8.15", "N 9.65 9.97 8.14", "N 4.66 4.23 8.13", "N 2.48 6.15 8.13", "N 6.85 2.32 8.10", "N 9.04 0.43 8.10", "Si 10.18 8.37 7.68", "Si 0.82 6.46 7.68", "Si 3.01 4.55 7.68", "Si 5.19 2.63 7.67", "Si 8.00 10.28 7.67", "Si 7.38 0.74 7.66", "Si 1.07 2.31 7.32", "Si 10.43 4.22 7.32", "Si 3.26 0.40 7.31", "Si 8.25 6.12 7.31", "Si 6.07 8.04 7.30", "Si 3.89 9.95 7.30"]}, "run_times": ["r²SCAN+rVV10 relaxation of the starting surface in our DFT code, with other functionals' single points (120 atoms): 302 s on 16 vCPUs (AMD EPYC).", "r²SCAN+rVV10 relaxations of a gas in our DFT code, with other functionals' single points, 3 runs (2 to 5 atoms): 56 to 291 s each on 8 vCPUs (AMD EPYC).", "relaxations with the treatment undone, on the learned potential PET-MAD-S (1.6): 79 s on 16 vCPUs (AMD EPYC 9755).", "HSE06 single points in our DFT code, from r²SCAN+rVV10's states, 2 runs (120 to 136 atoms): 30 to 76 s each on one H100.", "basin hopping on the learned potentials PET-MAD-XS and PET-MAD-S (1.6), 3 runs (136 atoms): 4,360 to 6,953 s each on 16 vCPUs (AMD EPYC, Intel Xeon).", "r²SCAN+rVV10 relaxations of a coverage's candidates in our DFT code, with other functionals' single points, 2 runs (136 atoms): 1,122 to 3,268 s each on 16 vCPUs (Intel Xeon, Intel Xeon 6975P-C).", "relaxations with a learned potential, and not DFT, 2 runs (136 atoms): 2 to 6 s each on one shared H100.", "r²SCAN+rVV10 relaxations of the surfaces that products leave behind, in our DFT code, with other functionals' single points (131 atoms): 1,732 s on 16 vCPUs (Intel Xeon 6975P-C)."]}